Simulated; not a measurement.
{"formula": "Ag2CdSiS4", "space_group": "Pmn2_1", "property": "point defect", "of": {"defect": "Mn on Cd's site"}, "method": {"name": "r²SCAN supercell at one k-point, searched from several starting structures in PBEsol, corrected for its size, and set against HSE06's band edges", "program": "VASP 6.6.1, with our DFT code for the band edges and the permittivity, and pydefect 0.10.1 for the correction", "known_error": "Twenty-nine levels of Ti to Cu, nearly all in tetrahedral semiconductors, were 0.2 eV from measured ones on average, but both in gaps of over 3.5 eV were 0.8 too high; formation energies were 0.5 eV off for Schottky and Frenkel pairs, nearly all in halides, and a like calculation of neutral oxygen vacancies was 0.8 eV off."}, "notes": ["Charges from +3 to −3 were calculated, in a supercell of 48 atoms whose images lie 9.7 Å apart. There, at one mean-value k-point, away from Γ, VASP relaxed 35 defect structures with PBEsol, and then, with r²SCAN, the best at each charge that the defect held. A relaxation stops, often at its first step in the second functional, once it is predicted to gain under 4 meV more in the first or 8 meV in the second, and that gain is counted. One that runs out of steps may have up to 50 meV left. The size correction (after Kumagai and Oba) uses a static permittivity of 8.1 to 9.3 by axis.", "The remaining notes are on the crystal's structure and ground state.", "r²SCAN puts Cu's and Ag's filled d levels too high, so such a compound's gap is typically 0.6 to 1.1 eV too narrow, and can close."], "caution": "Some of these results are doubtful; see the notes after them.", "structure": {"cell": {"a": 7.649, "b": 7.043, "c": 6.607}, "sites": [["Ag", "4b", 0.2397, 0.1732, 0], ["Cd", "2a", 0, 0.3631, 0.4813], ["Si", "2a", 0, 0.6766, 0.9833], ["S", "2a", 0, 0.3945, 0.8677], ["S", "2a", 0, 0.6814, 0.3056], ["S", "4b", 0.2263, 0.828, 0.8799]], "relaxed_in": "r²SCAN", "starting_structure": "a calculated one from the Materials Cloud three-dimensional crystals database, as copied in the data set Massive Atomic Diversity"}, "values": {"stable_charges": null, "transition_levels": null, "formation_energy_with_fermi_level_at_valence_band_top_eV": null, "formation_energy_with_fermi_level_in_mid_gap_eV": null}, "ground_state": {"method": "r²SCAN", "program": "our DFT code", "energy_above_hull_meV_per_atom": 0, "magnetic_order": "none"}, "notes_on_the_results": {"notes": ["The band edges are HSE06's, by our DFT code, 2.2 eV apart. Aligned by the mean electrostatic potential, HSE06's valence-band top lies 0.50 eV below r²SCAN's, and its conduction-band bottom 0.20 eV above r²SCAN's, whose gap is 1.51 eV with the supercell's settings. Unless it is said below, a deep level stays put while those edges move, so its depth changes by that edge's shift.", "The defect's levels aren't settled, since at a charge of −3 the whole cell rearranged. Started from the same rearrangement, the perfect supercell gains nothing that matters in PBEsol, so the rearrangement is the defect's own, and reaches too far for this cell.", "The study goes on without counting those runs of the defect, so none of the numbers below is settled. That leaves no calculated state at a charge of −3, though one there may be stable. It may lie far lower, so any formation energy below may be far too high, and any charge beyond those that were calculated is a guess. The states that are counted give no level in the gap.", "At a charge of 0, with five unpaired electrons and 96% of the atoms' spin on one Mn, it has 4 S at 2.41 to 2.47 Å, where Cd had 4 S at 2.53 to 2.58 Å.", "Formation energy, not settled: −0.20 eV with the Fermi level in mid-gap (−0.20 eV at the valence-band top and −0.20 eV at the conduction-band bottom), under the conditions of growth that favour the defect most, with chemical potentials, counted from the elements at 0 K, of −1.70 eV for Mn and −1.23 eV for Cd, in equilibrium with solid MnS from the Materials Project, solid Ag₁₀Si₃S₁₁ from the Materials Project and solid Mn₂SiS₄ from the Materials Project. Where the energy is below zero, the defect would form until it had moved the Fermi level.", "At a charge of −3 at least one starting structure didn't settle, or rearranged the whole cell, and is left out. Where Mn has a partly filled d or f shell, its levels are less sure, since r²SCAN misplaces such a shell.", "These further numbers aren't settled. A state at a charge of −3 isn't counted, since the whole cell rearranged. If it is counted, then by r²SCAN's own states, at +3, +2, +1, 0, −1, −2 and −3, the uncounted state at a charge of −3 misses being stable by 4.45 eV.", "Places off the site weren't searched at a charge of +3, and so small an ion may lie lower at one. Only the nearest neighbours are listed, so longer bonds may be left out."]}, "run_times": {"this_property": ["Our DFT code, r²SCAN single point (16 atoms, 36 k-points): 16 s on 4 vCPUs (AMD EPYC).", "Our DFT code, HSE06 single point (16 atoms, 36 k-points): 73 s on 16 vCPUs (AMD EPYC).", "Our DFT code, r²SCAN single point with band energies (16 atoms, 54 k-points, bands at 4 k-points): 20 s on 4 vCPUs (AMD EPYC).", "Our DFT code, r²SCAN DFPT Γ-point phonons, permittivity and Born charges with their ground state (16 atoms, 48 k-points, further k-points of its own for the field's response): 98 s on 16 vCPUs (AMD EPYC).", "pydefect, finite-size charge corrections, 39 runs: 2 to 3 s each on 4 vCPUs, summing to 82 s.", "Its runs, timed or not, include those on the perfect crystal, and any on an element, but not those behind its hull of competing phases."]}}